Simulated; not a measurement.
{"material": "amorphous Zr₇₀B₃₀", "nominal_atomic_percent": {"B": 30.0, "Zr": 70.0}, "how_its_cells_were_made": "The learned potential PET-MAD-S 1.6 cooled 6 melts of about 100 atoms (starting temperature 3700 to 3900 K) at 100 to 110 K/ps, with its pressure corrected to DFT's, to 45% of their starting temperature, and then to 300 K in a few ps. VASP, in r²SCAN at one k-point, without spin, then relaxed each glass's atoms and volume at 0 K. So fast a quench leaves more disorder than a real glass has, and the composition may really crystallise or unmix.", "cell": "Number 3 of 6. One cell's values scatter about the glass's.", "atoms_in_the_cell": {"B": 30, "Zr": 70}, "structure": {"method": "A learned potential's quench, relaxed in r²SCAN by VASP.", "cubic_cell_side_angstrom": 12.185, "positions_angstrom": {"B": [[7.89, 2.19, 10.85], [4.95, 10.7, 10.8], [3.26, 2.58, 6.39], [9.78, 9.06, 9.9], [1.6, 8.84, 11.4], [3.97, 10.2, 5.78], [7.12, 9.89, 6.15], [6.42, 11.17, 2.9], [10.6, 5.24, 4.65], [1.19, 9.1, 0.93], [5.49, 9.46, 5.77], [8.49, 8.89, 6.19], [10.47, 4.89, 0.62], [7.35, 5.34, 2.29], [4.94, 12.16, 11.85], [11.85, 1.14, 3.06], [5.38, 1.87, 4.21], [8.0, 10.76, 2.38], [3.24, 4.02, 11.12], [1.64, 5.91, 0.92], [2.02, 9.28, 2.38], [4.11, 8.91, 7.0], [9.72, 0.51, 8.2], [1.53, 10.24, 10.24], [4.82, 2.14, 5.76], [9.32, 10.58, 10.38], [1.92, 2.34, 5.23], [10.32, 1.34, 3.72], [9.22, 9.55, 2.75], [10.41, 11.76, 6.94]], "Zr": [[4.32, 7.33, 5.21], [4.79, 5.68, 10.25], [6.98, 11.93, 10.39], [11.25, 9.49, 6.51], [11.64, 10.13, 11.74], [7.93, 2.07, 8.52], [4.91, 4.47, 7.25], [9.99, 3.85, 10.29], [1.52, 1.21, 7.4], [6.15, 11.94, 5.32], [8.83, 9.46, 0.31], [2.01, 6.9, 3.17], [11.62, 9.09, 2.66], [2.65, 6.97, 7.61], [7.21, 0.77, 0.68], [4.87, 1.5, 7.98], [1.21, 11.63, 2.22], [9.78, 7.48, 4.64], [1.65, 2.43, 2.77], [3.4, 7.83, 0.63], [6.01, 3.36, 2.36], [3.93, 3.84, 4.34], [7.4, 5.05, 9.22], [4.61, 0.54, 2.29], [8.06, 4.05, 0.29], [1.78, 4.48, 6.21], [9.15, 6.83, 1.93], [11.7, 3.06, 4.86], [10.23, 11.79, 1.96], [5.49, 2.69, 10.9], [0.64, 4.02, 11.76], [7.07, 8.87, 10.13], [9.6, 7.47, 7.96], [2.18, 6.21, 10.6], [12.02, 5.17, 2.55], [9.13, 10.88, 4.77], [7.24, 5.86, 4.84], [8.53, 10.64, 8.0], [12.17, 12.16, 5.11], [3.25, 0.37, 5.18], [0.64, 0.79, 11.12], [3.54, 4.65, 1.13], [9.85, 0.72, 10.78], [2.89, 10.77, 0.17], [2.15, 10.32, 7.62], [11.27, 2.32, 8.28], [3.28, 12.16, 9.8], [7.07, 8.87, 3.88], [9.27, 1.42, 5.92], [11.6, 11.19, 8.96], [9.37, 6.73, 10.97], [3.68, 8.87, 9.86], [5.9, 10.01, 0.79], [12.08, 5.35, 8.66], [9.53, 4.59, 6.79], [9.09, 3.92, 3.39], [6.69, 6.85, 0.18], [1.72, 9.52, 4.82], [10.87, 2.5, 1.36], [5.28, 6.52, 2.68], [2.99, 1.81, 12.18], [12.16, 6.71, 5.89], [7.78, 1.12, 3.32], [2.51, 3.25, 9.12], [12.01, 7.12, 0.16], [5.37, 10.67, 8.06], [0.25, 8.3, 9.31], [4.22, 9.8, 3.31], [6.47, 7.76, 7.32], [7.0, 3.04, 5.62]]}}, "density": {"method": "The volume that VASP's r²SCAN gave after the learned potential's quench.", "known_error": "Against 31 measured amorphous metals it was 3% high on average, and its root-mean-square error in a change was 9%.", "g_per_cm3": 6.16}, "resistivity": {"method": "Calculated by the Kubo–Greenwood formula, in r²SCAN without spin, by our plane-wave PAW DFT code, at 500 eV on a shifted 3×3×3 mesh. The formula's delta function is broadened to a half-width of 0.1 eV at 1/e of its height. The conductivity is averaged over the axes. The structure is VASP's relaxed one, with no thermal motion, so the temperature enters only by the Fermi function. Spin–orbit coupling, localisation beyond the cell, and a real sample's impurities, voids and surfaces are left out.", "known_error": "It narrowly missed our bar on 93 measured amorphous metals with under 40% of Mn, Fe and Co. It was about 10% low on average, and the root-mean-square error of the logarithm was 26% (32% among films), against 53% for one constant. By a split made afterwards, the 71 that are based on transition metals give 21% against 28%, with 83% of clearly different pairs in the right order, where our bar is 85%. All ten that measure over 300 µΩ cm came out at 0.4 to 0.7 of that. Only one of the 93 held nitrogen, and none was a boride or phosphide of an early transition metal.", "at_300_k_microohm_cm": 182.0, "at_other_broadenings_microohm_cm": {"0.05 eV": 182.0, "0.2 eV": 179.0, "0.4 eV": 173.0}, "notes_on_the_results": {"cautions": ["Among the checked alloys that were calculated at 100 to 200 µΩ cm, one constant did as well as this method (22%), so a small difference from another such alloy may not be real."]}}, "density_of_states": {"method": "Our sums over the same levels, in r²SCAN without spin, by our plane-wave PAW DFT code, each broadened by exp(−x²/s²) with s = 0.15 eV, and counting both spins.", "known_error": "It wasn't checked against measurements. A measured Sommerfeld coefficient is larger than the bare one, by the electrons' coupling to vibrations and spins.", "at_the_fermi_level_per_ev_and_atom": 0.77}, "run_times": ["r²SCAN ground state and Kubo–Greenwood sums in our DFT code (100 atoms): 206 s on 16 vCPUs (AMD EPYC)."]}